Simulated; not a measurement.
{"formula": "Sr2MgWO6", "space_group": "I4/m", "property": "point defect", "of": {"defect": "O vacancy", "site": ["O", "8h", 0.2238, 0.2946, 0]}, "method": {"name": "r²SCAN supercell at one k-point, searched from several starting structures in PBEsol, corrected for its size, and set against HSE06's band edges", "program": "VASP 6.6.1, with our DFT code for the band edges and the permittivity, and pydefect 0.10.1 for the correction", "known_error": "Seven anion vacancies' levels were 0.6 eV from measured ones on average; formation energies were 0.5 eV off for Schottky and Frenkel pairs, nearly all in halides, and a like calculation of neutral oxygen vacancies was 0.8 eV off."}, "notes": ["In such a compound of W, HSE06's gap may be too wide as well as too narrow, and the levels' depths err with it. The edges' error also passes into the formation energies of charged states, and of those with a shallow or localised carrier.", "The remaining notes are on the crystal's structure and ground state.", "In a wide-gap oxide of Ti, V, Nb, Ta, Mo or W, the gap in r²SCAN is typically 0 to 15% below the measured edge of absorption, by our tests."], "caution": "Some of these results are doubtful; see the notes after them.", "structure": {"cell": {"a": 5.57, "c": 7.971}, "sites": [["Sr", "4d", 0, 0.5, 0.25], ["Mg", "2a", 0, 0, 0], ["W", "2b", 0, 0, 0.5], ["O", "4e", 0, 0, 0.259], ["O", "8h", 0.2238, 0.2946, 0]], "relaxed_in": "r²SCAN", "starting_structure": "a calculated one from the Materials Project"}, "values": {"host_band_gap_eV": 4.46, "stable_charges": [2, 1, 0], "further_charges_may_be_stable": true, "transition_levels": [{"charges": "+2/+1", "above_valence_band_eV": 3.46, "below_conduction_band_eV": 1.0}, {"charges": "+1/0", "above_valence_band_eV": 3.93, "below_conduction_band_eV": 0.53}], "formation_energy_with_fermi_level_at_valence_band_top_eV": {"+2": -5.1, "+1": -1.64, "0": 2.29}, "formation_energy_with_fermi_level_in_mid_gap_eV": -0.64, "growth_for_these_energies": {"favours_the_defect": "most", "chemical_potentials_from_elements_at_0_K_eV": {"O": -4.11}, "in_equilibrium_with": ["elemental W", "solid MgO from the Materials Project", "solid SrO from the Materials Project"]}, "opposite_growth": {"chemical_potentials_from_elements_at_0_K_eV": {"O": -1.1}, "in_equilibrium_with": ["O₂ gas at 1000 K and 1 bar"], "adds_to_formation_energy_eV": 3.01}, "unpaired_electrons": {"+2": 0, "+1": 1, "0": 0}, "capture_of_a_carrier": {"charge_before": 1, "captures": "hole", "zero_phonon_line_eV": 3.46, "relaxation_energy_eV": 1.28, "mean_phonon_energy_meV": 56, "huang_rhys_factor": 22.9, "classical_barrier_to_nonradiative_capture_eV": 0.93, "emission_peak_if_radiative_eV": 2.18, "emission_width_at_300_K_eV": 0.71}}, "ground_state": {"method": "r²SCAN", "program": "our DFT code", "energy_above_hull_meV_per_atom": 0, "magnetic_order": "none"}, "notes_on_the_results": {"notes": ["Charges from +2 to 0 were calculated, in a supercell of 60 atoms whose images lie 9.7 Å apart. There, at one mean-value k-point, away from Γ, VASP relaxed eight defect structures with PBEsol, and then, with r²SCAN, the best at each charge that the defect held. A relaxation stops, often at its first step in the second functional, once it is predicted to gain under 4 meV more in the first or 8 meV in the second, and that gain is counted. One that runs out of steps may have up to 50 meV left. The size correction (after Kumagai and Oba) uses a static permittivity of 19 to 22 by axis. Of two sites it is on the one that is lowest at a charge of +2, by 0.02 eV in PBEsol. Its other charges were started only there, and on another site its levels may differ.", "Aligned by the mean electrostatic potential, HSE06's valence-band top lies 0.74 eV below r²SCAN's, and its conduction-band bottom 0.38 eV above r²SCAN's, whose gap is 3.34 eV with the supercell's settings. These values leave out spin–orbit coupling, which narrows the ground state's gap by 0.02 eV. Unless it is said below, a deep level stays put while those edges move, so its depth changes by that edge's shift.", "At a charge of +2, its nearest W (at first 1.92 Å away) moves about 0.2 Å outwards, and its nearest Mg (at first 2.06 Å away) moves about 0.15 Å outwards. At a charge of +1, with one unpaired electron and 50% of the atoms' spin on one W, its nearest W (at first 1.92 Å away) moves about 0.05 Å outwards, and its nearest Mg (at first 2.06 Å away) moves about 0.1 Å outwards. At a charge of 0, its nearest W (at first 1.92 Å away) moves by under 0.05 Å on average, and its nearest Mg (at first 2.06 Å away) moves about 0.05 Å outwards.", "At a charge of +1 the defect can capture a hole from the valence-band top, which frees 3.46 eV. The atoms then move, by 3.0 amu^½ Å in mass-weighted distance, and give 1.28 eV to phonons, so the emission peaks at 2.18 eV. Of that relaxation, 0.38 eV is the correction for the cell's size, mostly for the ions' polarisation beyond it. The motion and its forces are only those within the cell. By the forces that set off that motion, the phonons' mean energy is 56 meV, and so the Huang–Rhys factor is 23. That makes the band 0.63 eV wide at half its height in the cold, and 0.71 eV at 300 K. The two states' parabolas cross 0.93 eV up, which is the classical barrier to capture without light. Any error in HSE06's gap passes into these energies. Stiff modes rule the phonons' mean energy, so the Huang–Rhys factor is a lower bound. The hole is taken from its band's edge, though by this method it first traps itself in this crystal, by 0.57 eV, which would lower the zero-phonon line by as much. In our tests in GaN, this method's emission peaks were 0.15 to 0.9 eV too low.", "No run was made at a negative charge, since the search stops where PBEsol shows no level of the defect's own for more electrons, so such a state isn't ruled out.", "O₂ is taken as no richer than at 1000 K and 1 bar, and all else is at 0 K. With the Fermi level less than 2.55 eV above the valence-band top its energy is below zero, so it would form until it had pushed the Fermi level back."]}, "run_times": {"this_property": ["Our DFT code, HSE06 single point with band energies (10 atoms, 4×4×4 k-mesh, bands at 5 k-points): 20 s on 16 vCPUs (AMD EPYC).", "Our DFT code, r²SCAN single point with band energies (10 atoms, 6×6×6 k-mesh, bands at 4 k-points): 6 s on 4 vCPUs (AMD EPYC).", "Our DFT code, r²SCAN DFPT Γ-point phonons, permittivity and Born charges with their ground state (10 atoms, 4×4×4 k-mesh, further k-points of its own for the field's response): 9 s on 16 vCPUs (AMD EPYC).", "pydefect, finite-size charge corrections, 9 runs: 2 to 3 s each on 4 vCPUs (AMD EPYC), summing to 22 s.", "Its runs, timed or not, include those on the perfect crystal, and any on an element, but not those behind its hull of competing phases."]}}